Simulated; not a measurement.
{"formula": "Sr2ScF7", "space_group": "P2_1/c", "property": "band gap under pressure", "method": {"name": "r²SCAN, from cells of slightly less and more volume with the shape and atoms relaxed, at 0 K", "program": "dft", "known_error": "In our tests of r²SCAN on nine mostly stiff crystals without moments, the gap's dE/d ln V was on average 1.0 eV from the measured one and its dE/dP 7 meV per GPa, though a soft crystal's error per GPa can be many times that."}, "notes": ["The remaining notes are on the crystal's structure and ground state.", "The gap of a halide in r²SCAN is typically 25 to 35% too narrow, by our tests."], "structure": {"cell": {"a": 5.426, "b": 12.186, "c": 8.233, "beta": 90.52}, "sites": [["Sr", "4e", 0.2369, 0.0618, 0.3238], ["Sr", "4e", 0.2366, 0.7204, 0.4469], ["Sc", "4e", 0.2791, 0.1257, 0.7854], ["F", "4e", 0.0156, 0.2457, 0.3048], ["F", "4e", 0.0166, 0.1048, 0.5918], ["F", "4e", 0.2029, 0.5381, 0.2893], ["F", "4e", 0.2067, 0.138, 0.0275], ["F", "4e", 0.3808, 0.574, 0.6279], ["F", "4e", 0.4905, 0.2309, 0.2963], ["F", "4e", 0.4908, 0.1051, 0.5762]], "relaxed_in": "r²SCAN", "starting_structure": "a calculated one from the Materials Project"}, "values": {"gap_slope_with_pressure_meV_per_GPa": 14.3, "gap_slope_with_log_volume_eV": -1.09, "least_direct_gap_slope_with_log_volume_eV": -1.14, "hydrostatic_bulk_modulus_GPa": 76.0}, "ground_state": {"method": "r²SCAN", "program": "dft", "energy_above_hull_meV_per_atom": 0, "band_gap_eV": 7.18, "magnetic_order": "none"}, "notes_on_the_results": {"notes": ["With 2% less and more volume (steps of 0.02 in ln V), and the shape and atoms relaxed, the pressure changes by +1.59 and −1.45 GPa, which is a bulk modulus of 76.0 GPa. Each 1% of volume changes a by 0.50%, b by 0.23% and c by 0.26%, and the angles too.", "The r²SCAN gap changes by +22 meV when squeezed and by −22 meV when stretched, so dE/d ln V is −1.09 eV and dE/dP is 14.3 meV per GPa.", "The least direct gap changes by +23 meV when squeezed and by −23 meV when stretched, so its dE/d ln V is −1.14 eV and its dE/dP is 15.0 meV per GPa."]}, "run_times": {"this_property": ["r²SCAN relaxation in a fixed cell, 9 runs (40 atoms, 84 k-points): from 33 s (1 step) to 64 s (4 steps) on 16 vCPUs (AMD EPYC), summing to 6.9 min.", "r²SCAN single point with band energies, 3 runs (40 atoms, 24 k-points, bands at 34 k-points): 23 to 27 s each on 16 vCPUs (AMD EPYC), summing to 74 s.", "Together these used 2.2 vCPU-hours."]}}